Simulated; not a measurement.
{"formula": "ScInSnBr6", "space_group": "P312", "property": "relaxed structure and formation energy", "method": {"name": "r²SCAN+rVV10", "program": "dft"}, "notes": ["A learned potential took the relaxation's first steps, and DFT finished it. No distortion of lower symmetry was looked for, except any that an order of spins or orbitals brings, so the crystal may be unstable against one.", "The values with spin–orbit coupling rest on a further run, with no atom moved. All the others leave it out.", "The hull is built from a list of measured and predicted phases of these elements, in the same method. Most of those were relaxed by a learned potential and then loosely by DFT, which in a few left the potential's cell as it was.", "In our tests the cohesive energies of 22 transition metals missed by 0.4 eV per atom on average, and a compound carries its elements' errors in proportion.", "Our list of phases has no other structure of this formula, so none was compared.", "The gap of a halide in r²SCAN+rVV10 is typically 25 to 35% too narrow, by our tests."], "structure": {"cell": {"a": 7.313, "c": 6.682}, "sites": [["Sc", "1a", 0, 0, 0], ["In", "1d", "1/3", "2/3", 0.5], ["Sn", "1e", "2/3", "1/3", 0], ["Br", "6l", 0.3029, 0.0181, 0.234]], "relaxed_in": "r²SCAN+rVV10", "before_relaxation": {"source": "a calculated one from the Alexandria database", "space_group": "P312", "cell": {"a": 7.394, "c": 7.026}, "sites": [["Sc", "1a", 0, 0, 0], ["In", "1d", "1/3", "2/3", 0.5], ["Sn", "1e", "2/3", "1/3", 0], ["Br", "6l", 0.3015, 0.0156, 0.2234]]}}, "values": {"formation_energy_eV_per_atom": -1.272, "energy_above_hull_meV_per_atom": 44, "cohesive_energy_eV_per_atom": 3.41, "band_gap_eV": 2.26, "gap_is_direct": false, "least_direct_gap_eV": 2.38, "density_g_per_cm3": 4.07, "volume_Å3_per_atom": 34.38, "magnetic_order": "none", "formation_energy_with_spin_orbit_eV_per_atom": -1.264, "band_gap_with_spin_orbit_eV": 2.23, "least_direct_gap_with_spin_orbit_eV": 2.33, "dimensions_of_bonding": 3, "is_polar": false, "nearest_neighbours_Å": {"Sc–Br": 2.66, "Sn–Br": 2.95, "In–Br": 3.22}, "neighbours": {"Sc": "6 Br at 2.66 Å [ScBr₆ octahedron, angles 88 to 95°]", "In": "6 Br at 3.22 Å [InBr₆ octahedron, angles 83 to 93°]", "Sn": "6 Br at 2.95 Å [SnBr₆ octahedron, angles 77 to 95°]", "Br": "1 Sc at 2.66 Å, 1 Sn at 2.95 Å and 1 In at 3.22 Å"}, "lowest_mixture_of_other_formulas": [{"formula": "InBr3", "space_group": "C2/m", "share_of_atoms": 0.444, "formation_energy_eV_per_atom": -1.007, "structure_is_from": "the Materials Project"}, {"formula": "ScBr3", "space_group": "R-3", "share_of_atoms": 0.444, "formation_energy_eV_per_atom": -1.954, "structure_is_by_analogy": true}, {"formula": "Sn", "share_of_atoms": 0.111}], "energy_above_that_mixture_meV_per_atom": 44}, "notes_on_the_results": {"notes": ["Through its 6 Br, Sc shares edges with 3 Sn, and corners with 6 In. Through its 6 Br, In shares corners with 6 Sc and 6 Sn. Through its 6 Br, Sn shares edges with 3 Sc, and corners with 6 In.", "The formation energy is relative to hcp Sc (ferromagnetic in r²SCAN+rVV10, unlike the real metal; the moments lower that metal by about 40 meV per Sc atom), fcc In, grey Sn and solid Br₂.", "No moments survive from a start with parallel spins.", "The band gap is indirect, from Γ to a point near k = (0.39, −0.19, 0.44). The least direct gap lies at a point near k = (0, 0, 0.11). Here k is in the reciprocal axes of the conventional cell."], "on_the_method": {"known_error": "On compounds with a large volume per atom in our tests, it missed measured formation enthalpies by 0.06 eV per atom and volumes by 1.7% on average. Its competing phases and elements may have used any of our builds. Put on one zero, their energies agreed within 0.13 meV per atom in nine of ten, but about one magnetic run in fifty ended in another state."}}, "run_times": {"relaxation_and_ground_state": ["The learned potential PET-MAD, first guess at the structure, which DFT may not use (9 atoms): 10 s on 4 vCPUs (Intel Xeon).", "r²SCAN+rVV10 single point, 2 runs (9 atoms): 12 s (3×3×3 k-mesh) and 19 s (4×4×4 k-mesh, spin-polarised) on 4 vCPUs (Intel Xeon).", "r²SCAN+rVV10 relaxation, 2 runs (9 atoms): 8 s (4×4×4 k-mesh, 7 steps) and 9 s (150 k-points, 2 steps) on 16 vCPUs.", "r²SCAN+rVV10 single point with band energies, 3 runs (9 atoms, 4×4×4 k-mesh): from 17 s (bands at 12 k-points) to 28 s (bands at 27 k-points) on 4 vCPUs (Intel Xeon), summing to 64 s.", "r²SCAN+rVV10+SOC single point with band energies (9 atoms, 3×3×3 k-mesh, bands at 10 k-points): 6 s on 16 vCPUs (AMD EPYC).", "Together these used 13 vCPU-minutes."]}}